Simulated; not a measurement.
{"formula": "BaAgAu2Ga2", "space_group": "P-3m1", "property": "plasma frequency and Fermi velocity", "method": {"name": "r²SCAN", "program": "The DFT code and BoltzTraP2 26.3.1", "known_error": "In our tests on 28 metals, its plasma frequencies missed the measured ones by 13% in the median and were mostly too high, most of all in the magnets Fe and FeSn, at 1.7 and 2.6 times the measured."}, "notes": ["BoltzTraP2 interpolated the bands from 1325 irreducible k-points. The sums over the Fermi surface are at 300 K, without spin–orbit coupling. The plasma frequency is Drude's, unscreened. All electrons are taken to have one mean free path λ, which isn't calculated. Correlations that make electrons heavier are left out."], "structure": {"cell": {"a": 4.501, "c": 7.723}, "sites": [["Ba", "1a", 0, 0, 0], ["Ag", "1b", 0, 0, 0.5], ["Au", "2d", "1/3", "2/3", 0.3168], ["Ga", "2d", "1/3", "2/3", 0.6789]], "relaxed_in": "r²SCAN", "starting_structure": "a calculated one from the Alexandria database"}, "values": {"plasma_frequency_eV": 4.98, "rms_fermi_velocity_1e5_m_per_s": 7.29, "resistivity_times_mean_free_path_1e-16_ohm_m2": 16.6, "lowest_plasma_frequency_eV": 1.14, "highest_plasma_frequency_eV": 6.05, "resistivity_times_mean_free_path_along_best_axis_1e-16_ohm_m2": 11.4, "resistivity_times_mean_free_path_along_worst_axis_1e-16_ohm_m2": 191}, "ground_state": {"method": "r²SCAN", "program": "dft", "energy_above_hull_meV_per_atom": 29, "magnetic_order": "none"}, "notes_on_the_results": {"notes": ["The plasma frequency is 6.05 eV in the ab plane and 1.14 along c, with a root mean square of 4.98. On their own k-mesh, these sums have 0.40 states per eV and atom at the Fermi level.", "The resistivity times λ is 11.4 × 10⁻¹⁶ Ω m² in the ab plane and 191 along c, with a harmonic mean of 16.6."]}, "run_times": {"this_property": ["r²SCAN single point with band energies, 2 runs (6 atoms, 375 k-points): 17 s (bands at 72 k-points) and 24 s (bands at 202 k-points) on 4 vCPUs (AMD EPYC).", "r²SCAN single point with band energies, 5 runs (6 atoms, 375 k-points): from 11 s (bands at 415 k-points) to 19 s (bands at 1,325 k-points) on 16 vCPUs (AMD EPYC), summing to 73 s.", "BoltzTraP2, band interpolation and Boltzmann transport, 4 runs (6 atoms, 5 bands): from 9 s (415 irreducible k-points) to 19 s (1,325 irreducible k-points) on 4 vCPUs (AMD EPYC), summing to 49 s.", "Together these used 25 vCPU-minutes."]}}